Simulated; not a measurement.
{"formula": "SrZnBiH", "space_group": "P3m1", "property": "band gap", "method": {"name": "HSE06, without phonons or spin–orbit coupling, but for the values that name the coupling", "program": "dft", "known_error": "In our tests on 56 compounds of Tl, Pb or Bi, HSE06 without spin–orbit coupling missed the measured gap by 0.5 eV on average, and was usually too wide."}, "notes": ["The change that spin–orbit coupling makes to the gap is from HSE06 made self-consistent with it.", "The gap with the coupling is the one to compare with measurement.", "In our tests on 16 gaps under 4 eV, HSE06 with the coupling was 0.2 eV narrower than measured on average, and it can be 1 eV narrower in an ionic crystal.", "The remaining notes are on the crystal's structure and ground state.", "The ground state's two gaps alone don't show whether spin–orbit coupling has inverted the bands."], "caution": "Some of these results are doubtful; see the notes after them.", "structure": {"cell": {"a": 4.524, "c": 5.086}, "sites": [["Sr", "1a", 0, 0, 0], ["Zn", "1b", "1/3", "2/3", 0.3907], ["Bi", "1c", "2/3", "1/3", 0.5455], ["H", "1b", "1/3", "2/3", 0.0593]], "relaxed_in": "r²SCAN", "starting_structure": "a calculated one from the Alexandria database"}, "values": {"band_gap_eV": 1.11, "gap_type": "direct", "valence_top_at": "A", "conduction_bottom_at": "A", "least_direct_gap_eV": 1.11, "band_gap_with_spin_orbit_eV": 0.5, "least_direct_gap_with_spin_orbit_eV": 0.5}, "ground_state": {"method": "r²SCAN", "program": "dft", "energy_above_hull_meV_per_atom": 0, "band_gap_eV": 0.83, "band_gap_with_spin_orbit_eV": 0.29, "magnetic_order": "none"}, "notes_on_the_results": {"notes": ["In so narrow a gap the coupling may have inverted the bands, which this calculation doesn't check."]}, "run_times": {"this_property": ["HSE06 single point with band energies (4 atoms, 180 k-points, bands at 2 k-points): 22 s on 16 vCPUs (Intel Xeon).", "HSE06+SOC single point with band energies, 2 runs (4 atoms, 180 k-points): 51 s (bands at 1 k-point) and 2.5 min (bands at 3 k-points) on 16 vCPUs.", "Together these used 59 vCPU-minutes."]}}